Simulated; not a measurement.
{"formula": "AlAs", "crystal": "AlAs", "space_group": "F-43m", "property": "how much a point defect lowers the lattice thermal conductivity", "of": {"defect": "F on As's site", "site": "4c (0.25, 0.25, 0.25)", "charge": 0, "unpaired_electrons": 0, "guest's_distance_from_that_site_in_r²SCAN_Å": 1.31, "masses_amu": {"F": 19.0, "As": 74.9}, "1e20_per_cm3_as_percent_of_the_atoms": 0.23}, "series": ["Defects on As's site in AlAs, at a charge of 0, as scatterers of heat", "F on As's site in AlAs, at each charge, as a scatterer of heat", "F on As's site in different crystals, at a charge of 0, as a scatterer of heat"], "method": {"programs": "VASP 6.6.1 for the forces, phono3py 4.13 for three-phonon scattering and the Boltzmann equation, FourPhonon 1.3 for four-phonon scattering, and our own scripts for the sum over the three lowest branches, isotope scattering (by Tamura's formula), relaxations, force constants and T-matrix", "steps": ["The defect's spin and starting structure were taken from a separate search of ours in VASP, among several structures. By that search's energies in r²SCAN, set against HSE06's band edges, this is its stable charge for Fermi levels from 0.86 to 2.09 eV above the valence-band top, in a gap of 2.09 eV.", "It was relaxed in r²SCAN in supercells of 64 and 216 sites, and from r²SCAN's structure in HSE06 and in PBEsol in 64, each at that method's own lattice constants. Since one k-point can distort a defect in the small supercell, r²SCAN relaxed it there with 4 symmetric ones, and the force that one alone then leaves was taken out of the other two methods' relaxations. Its distances and stretching constants are given for the large supercell in r²SCAN, and for the small one in the other two.", "In each of those, force constants were calculated for the guest and its first neighbours, and for any far-moved or spin-bearing atoms and their neighbours, by moves of ±0.02 Å, with symmetry used for equivalent atoms. In r²SCAN's small supercell that was done for the nearest 19 atoms, out to about the second neighbours, and every method takes the outer ones' part from there. HSE06 and PBEsol take the change from the small supercell to the large one from r²SCAN. Further out, to about 11 Å, the change in the force constants comes from the defect's strain and the pure crystal's third-order constants.", "Each phonon's rate of scattering is the T-matrix's, which holds to all orders for one defect in an endless crystal (after Mingo and others, 2010). It's averaged over the defect's orientations, multiplied by the concentration, and added to the phonon's other rates. A rate that is given for a frequency is a weighted mean over the phonons within about 12% of it, each scaled to it as the fourth power (or within about 20% and as the square, for the pure crystal's). So near a sharp resonance it can be far from the rate at that very frequency. Mass and bonds interfere, so their separate parts don't add up to the whole. A resonance here is a frequency at which one scattering channel's phase shift rises through an odd multiple of π/2, where that channel scatters as strongly as it can. It may be sharp or very broad, and is counted only if the shift goes on by at least 0.1π before it falls back. The shifts are found with the crystal's spectrum smoothed over about 0.2% of its highest frequency, so a resonance that needs a sharper feature of that spectrum, such as a flat band's edge, isn't counted. In 200 tests on coarser grids of frequencies and wavevectors, 96% gave the same result within 3%. In the others the lowest resonance moved by up to 60%, or was found on only one grid.", "The pure crystal was relaxed in each method, at 0 K and with no thermal expansion. HSE06's was relaxed in r²SCAN with the hybrid's change in the forces and stress added, as found in a supercell of 64 atoms.", "Its harmonic force constants come from moving each atom by ±0.02 Å, in r²SCAN in a supercell of 216 atoms. HSE06's and PBEsol's are those, plus the method's own difference from r²SCAN in 64 atoms. Each supercell has one k-point, away from Γ, and a cutoff of 420 eV. The dipoles' long-range part has VASP's Born charges in PBEsol, and the electronic permittivity in r²SCAN from our DFT code. It's multiplied by 0.99 in HSE06 and 0.89 in PBEsol, as fitted to their distant force constants.", "Its third- and fourth-order constants were fitted to the forces in small, randomly shaken supercells, in r²SCAN and in PBEsol. HSE06 has no fit of its own. It takes r²SCAN's, with the third order multiplied by 1.01, the ratio of the two methods' cubic forces in one shaken supercell.", "The conductivity is the lattice's alone, with three-phonon, four-phonon and natural isotope scattering, and is a mean over directions unless one is named. Relaxation times were summed over a mesh of 29,791 wavevectors, except in the three lowest branches, which our own script summed over 6,000 distinct ones that crowd towards Γ. There the three- and four-phonon rates are interpolated, with the three-phonon ones near Γ calculated on meshes two and four times as fine. For longer waves than were calculated, both are taken to fall as the square of the frequency. What the full solution of the Boltzmann equation adds to the relaxation times' result was taken from a mesh of 9,261 wavevectors, and the tunnelling between branches was added."], "known_error": "This method missed our pass mark against measurements at 300 K. For 11 impurities that give few free carriers, r²SCAN's added thermal resistivity is typically off by a factor of 1.6, either way, where the mark was 1.5. The worst three are off by 2.5 to 3, and the conductivity itself typically by 22%. Of 21 pairs of their samples that differ clearly, 15 are in the right order. A twelfth impurity gave no result. The change in the force constants is cut off beyond the nearest atoms, in every method alike. Against r²SCAN's own forces for a frozen sound wave, on ten dopants, that put the bonds' part of the scattering off by about 10% in the middle of the acoustic band, and by a typical factor of 1.5 (2.7 at worst) at the lowest frequencies tested, either way. Against published calculations of 12 defects, r²SCAN's added resistivity is within 40% for nine. For three shallow dopants it's about two to four times smaller than theirs, which we haven't explained."}, "results": {"r²SCAN": {"mean_conductivity_at_300_K_W_per_m_K": {"pure": 99.9, "1e17 per cm³": 99.4, "1e18 per cm³": 95.3, "1e19 per cm³": 71.0, "1e20 per cm³": 30.1, "1e21 per cm³": 9.93}, "defects_per_cm3_that_lower_it_by": {"a tenth": 2.4e+18, "half": 3e+19}, "with_1e20_defects_per_cm3": {"fall_at_300_K_percent": 70, "added_thermal_resistivity_at_300_K_m_K_per_kW": 23, "conductivity_at_300_K_with_part_of_the_scattering_W_per_m_K": {"the change of mass alone": 61.0, "the change of the bonds alone": 27.2}, "other_conductivities_W_per_m_K": {"at 200 K": {"pure": 173, "with_defects": 40.2}, "at 400 K": {"pure": 68.4, "with_defects": 24.8}, "at 600 K": {"pure": 39.9, "with_defects": 18.6}, "with boundaries that limit free paths to 20 nm, at 300 K": {"pure": 9.52, "with_defects": 6.26}, "with boundaries that limit free paths to 100 nm, at 300 K": {"pure": 27.6, "with_defects": 11.7}, "with boundaries that limit free paths to 1000 nm, at 300 K": {"pure": 68.7, "with_defects": 19.6}}, "below_which_half_of_the_heat_is_carried_by_relaxation_times_at_300_K": {"frequency_THz": {"pure": 2.5}, "free_path_nm": {"pure": 350}}, "mean_scattering_rates_of_phonons_at_300_K_per_ns": {"0.5 THz": {"by_the_defects": 0.056, "by_their_mass_alone": 0.0085, "by_their_bonds_alone": 0.049, "in_the_pure_crystal": 1.0}, "1 THz": {"by_the_defects": 1.0, "by_their_mass_alone": 0.14, "by_their_bonds_alone": 1.1, "in_the_pure_crystal": 3.3}, "1.5 THz": {"by_the_defects": 7.2, "by_their_mass_alone": 0.73, "by_their_bonds_alone": 12, "in_the_pure_crystal": 4.8}, "2 THz": {"by_the_defects": 42, "by_their_mass_alone": 2.5, "by_their_bonds_alone": 120, "in_the_pure_crystal": 7.1}, "3 THz": {"by_the_defects": 74, "by_their_mass_alone": 18, "by_their_bonds_alone": 80, "in_the_pure_crystal": 18}, "4 THz": {"by_the_defects": 96, "by_their_mass_alone": 55, "by_their_bonds_alone": 93, "in_the_pure_crystal": 54}}}, "lowest_resonance": "none up to 4.5 THz, below which over 90% of the pure crystal's heat is carried", "the_guest's_neighbours": [{"to": "2 Al", "distance_Å": 1.87, "stretching_constant_eV_per_Å2": 4.0}, {"to": "2 Al", "distance_Å": 3.2, "stretching_constant_eV_per_Å2": 0.2}], "As's_neighbours_in_the_pure_crystal": [{"to": "4 Al", "distance_Å": 2.46, "stretching_constant_eV_per_Å2": 5.8}], "principal_stiffnesses_against_moving_that_atom_alone_eV_per_Å2": {"F": [2.5, 3.1, 10.0], "As in the pure crystal": [11.1, 11.1, 11.1]}}, "HSE06": {"mean_conductivity_at_300_K_W_per_m_K": {"pure": 99.6, "1e17 per cm³": 99.1, "1e18 per cm³": 95.1, "1e19 per cm³": 71.3, "1e20 per cm³": 30.1, "1e21 per cm³": 9.84}, "defects_per_cm3_that_lower_it_by": {"a tenth": 2.5e+18, "half": 3.1e+19}, "with_1e20_defects_per_cm3": {"fall_at_300_K_percent": 70, "added_thermal_resistivity_at_300_K_m_K_per_kW": 23, "conductivity_at_300_K_with_part_of_the_scattering_W_per_m_K": {"the change of mass alone": 61.1, "the change of the bonds alone": 27.1}, "other_conductivities_W_per_m_K": {"at 200 K": {"pure": 173, "with_defects": 40.1}, "at 400 K": {"pure": 68.3, "with_defects": 24.9}, "at 600 K": {"pure": 40.2, "with_defects": 18.7}, "with boundaries that limit free paths to 20 nm, at 300 K": {"pure": 9.58, "with_defects": 6.28}, "with boundaries that limit free paths to 100 nm, at 300 K": {"pure": 27.6, "with_defects": 11.8}, "with boundaries that limit free paths to 1000 nm, at 300 K": {"pure": 68.2, "with_defects": 19.7}}, "below_which_half_of_the_heat_is_carried_by_relaxation_times_at_300_K": {"frequency_THz": {"pure": 2.5}, "free_path_nm": {"pure": 360}}, "mean_scattering_rates_of_phonons_at_300_K_per_ns": {"0.5 THz": {"by_the_defects": 0.055, "by_their_mass_alone": 0.0085, "by_their_bonds_alone": 0.049, "in_the_pure_crystal": 1.1}, "1 THz": {"by_the_defects": 1.0, "by_their_mass_alone": 0.14, "by_their_bonds_alone": 1.1, "in_the_pure_crystal": 3.3}, "1.5 THz": {"by_the_defects": 7.2, "by_their_mass_alone": 0.74, "by_their_bonds_alone": 12, "in_the_pure_crystal": 4.5}, "2 THz": {"by_the_defects": 43, "by_their_mass_alone": 2.6, "by_their_bonds_alone": 120, "in_the_pure_crystal": 7.2}, "3 THz": {"by_the_defects": 74, "by_their_mass_alone": 19, "by_their_bonds_alone": 79, "in_the_pure_crystal": 19}, "4 THz": {"by_the_defects": 95, "by_their_mass_alone": 56, "by_their_bonds_alone": 91, "in_the_pure_crystal": 46}}}, "lowest_resonance": "none up to 4.5 THz, below which over 90% of the pure crystal's heat is carried", "the_guest's_neighbours": [{"to": "2 Al", "distance_Å": 1.88, "stretching_constant_eV_per_Å2": 3.1}, {"to": "2 Al", "distance_Å": 3.19, "stretching_constant_eV_per_Å2": 0.2}], "As's_neighbours_in_the_pure_crystal": [{"to": "4 Al", "distance_Å": 2.46, "stretching_constant_eV_per_Å2": 5.9}], "principal_stiffnesses_against_moving_that_atom_alone_eV_per_Å2": {"F": [2.4, 3.1, 9.0], "As in the pure crystal": [11.3, 11.3, 11.3]}}, "PBEsol": {"mean_conductivity_at_300_K_W_per_m_K": {"pure": 70.6, "1e17 per cm³": 70.4, "1e18 per cm³": 68.0, "1e19 per cm³": 53.2, "1e20 per cm³": 24.0, "1e21 per cm³": 8.11}, "defects_per_cm3_that_lower_it_by": {"a tenth": 3e+18, "half": 4e+19}, "with_1e20_defects_per_cm3": {"fall_at_300_K_percent": 66, "added_thermal_resistivity_at_300_K_m_K_per_kW": 27, "conductivity_at_300_K_with_part_of_the_scattering_W_per_m_K": {"the change of mass alone": 49.0, "the change of the bonds alone": 22.1}, "other_conductivities_W_per_m_K": {"at 200 K": {"pure": 122, "with_defects": 32.2}, "at 400 K": {"pure": 48.3, "with_defects": 19.6}, "at 600 K": {"pure": 28.2, "with_defects": 14.5}, "with boundaries that limit free paths to 20 nm, at 300 K": {"pure": 8.2, "with_defects": 5.4}, "with boundaries that limit free paths to 100 nm, at 300 K": {"pure": 21.5, "with_defects": 9.61}, "with boundaries that limit free paths to 1000 nm, at 300 K": {"pure": 47.8, "with_defects": 15.6}}, "below_which_half_of_the_heat_is_carried_by_relaxation_times_at_300_K": {"frequency_THz": {"pure": 2.1}, "free_path_nm": {"pure": 310}}, "mean_scattering_rates_of_phonons_at_300_K_per_ns": {"0.5 THz": {"by_the_defects": 0.082, "by_their_mass_alone": 0.011, "by_their_bonds_alone": 0.076, "in_the_pure_crystal": 1.4}, "1 THz": {"by_the_defects": 1.7, "by_their_mass_alone": 0.18, "by_their_bonds_alone": 2.0, "in_the_pure_crystal": 3.4}, "1.5 THz": {"by_the_defects": 18, "by_their_mass_alone": 0.97, "by_their_bonds_alone": 40, "in_the_pure_crystal": 5.1}, "2 THz": {"by_the_defects": 66, "by_their_mass_alone": 4.0, "by_their_bonds_alone": 95, "in_the_pure_crystal": 14}, "3 THz": {"by_the_defects": 97, "by_their_mass_alone": 34, "by_their_bonds_alone": 95, "in_the_pure_crystal": 35}, "4 THz": {"by_the_defects": 91, "by_their_mass_alone": 82, "by_their_bonds_alone": 83, "in_the_pure_crystal": 43}}}, "lowest_resonance": {"frequency_THz": 4.2}, "the_guest's_neighbours": [{"to": "2 Al", "distance_Å": 1.88, "stretching_constant_eV_per_Å2": 3.4}, {"to": "2 Al", "distance_Å": 3.16, "stretching_constant_eV_per_Å2": 0.2}], "As's_neighbours_in_the_pure_crystal": [{"to": "4 Al", "distance_Å": 2.46, "stretching_constant_eV_per_Å2": 5.8}], "principal_stiffnesses_against_moving_that_atom_alone_eV_per_Å2": {"F": [2.0, 2.6, 9.0], "As in the pure crystal": [10.4, 10.4, 10.4]}}}, "agreement": "At 300 K, 1e20 of these defects per cm³ lower the mean conductivity by 70% in r²SCAN, 70% in HSE06 and 66% in PBEsol. So the methods agree closely on the added resistivity, whose largest value is 1.19 times the smallest. Beside that of the As that it replaces, the guest's mean stiffness is 53% lower in r²SCAN, 57% lower in HSE06 and 57% lower in PBEsol. In every method the change of the bonds alone scatters more than that of mass. The lowest resonance is at 4.2 THz in PBEsol, but r²SCAN and HSE06 have none in the range that was searched.", "structure": {"host": {"cell_in_Å": {"r²SCAN": {"a": 5.677}, "HSE06": {"a": 5.676}, "PBEsol": {"a": 5.682}}, "sites_in_r²SCAN": [["Al", "4a", 0.0, 0.0, 0.0], ["As", "4c", 0.25, 0.25, 0.25]], "starting_structure": "a measured one from the Crystallography Open Database"}, "the_guest's_place_in_r²SCAN_as_fractions_of_the_cell": [0.249, 0.02, 0.25], "nearby_atoms_in_r²SCAN_in_Å_from_the_guest_with_x_along_a_and_y_in_the_plane_of_a_and_b": [["F", 0.0, 0.0, 0.0], ["Al", -1.3, -0.32, -1.3], ["Al", 1.3, -0.32, 1.3], ["Al", 1.06, 2.83, -1.06], ["Al", -1.05, 2.83, 1.05], ["As", -2.86, -1.6, 0.03], ["As", -0.03, -1.6, 2.86], ["As", 2.86, -1.6, -0.04], ["As", 0.04, -1.6, -2.86], ["Al", -1.44, -3.03, 1.44], ["Al", 1.45, -3.03, -1.45], ["As", -2.63, 1.39, 2.63], ["As", 2.64, 1.39, -2.64], ["As", -2.69, 1.26, -2.69], ["As", 2.69, 1.26, 2.69], ["As", 0.0, -4.4, 0.0]]}, "notes": {"on all the methods": ["These values are for this defect alone, spread at random, with no clusters or precipitates. The higher concentrations may be far more than the crystal can dissolve.", "In r²SCAN the guest has moved 1.3 Å off the site of the As that it replaces, so it isn't a plain substitution, and is more like an interstitial beside a vacancy.", "Spin–orbit coupling is left out.", "In r²SCAN, the added resistivity at 1e20 per cm³ changes by 1.2% without the finest mesh of wavevectors, by relaxation times, and by 1.5% if the second neighbours' own force constants come from the strain alone.", "The pure crystal's own force constants and scattering rates were calculated once beforehand, in 100 core-hours, which the runs below leave out."]}, "run_times": ["r²SCAN relaxation in VASP, 2 runs (64 to 216 atoms): 539 to 766 s each on 32 vCPUs (AMD EPYC).", "r²SCAN relaxation in VASP (64 atoms): 43 s on 16 vCPUs (Intel Xeon).", "r²SCAN force constants in VASP (64 atoms): 1,158 s on 16 vCPUs (AMD EPYC).", "the change in the force constants, and the supercell's stability, 4 runs: 1 to 2 s each on 4 vCPUs (AMD EPYC, Intel Xeon).", "r²SCAN force constants in VASP, 5 runs (216 atoms): 1,022 to 1,880 s each on 32 vCPUs (AMD EPYC, Intel Xeon).", "the T-matrix, and the Boltzmann equation in phono3py, 3 runs: 305 to 413 s each on 16 vCPUs (AMD EPYC).", "the scattering's phase shifts, for any resonances, 3 runs: 70 to 92 s each on 16 vCPUs (AMD EPYC, Intel Xeon).", "HSE06 relaxation in VASP (64 atoms): 500 s on 16 vCPUs (AMD EPYC).", "HSE06 force constants in VASP, 2 runs (64 atoms): 547 to 2,023 s each on 16 vCPUs (AMD EPYC, Intel Xeon).", "PBEsol relaxation in VASP (64 atoms): 75 s on 16 vCPUs (Intel Xeon).", "PBEsol force constants in VASP (64 atoms): 363 s on 16 vCPUs (AMD EPYC)."]}